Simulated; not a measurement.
{"formula": "CaSn2Sb", "space_group": "P4/mmm", "property": "relaxed structure and formation energy", "method": {"name": "r²SCAN+rVV10", "program": "dft"}, "notes": ["A learned potential took the relaxation's first steps, and DFT finished it. No distortion of lower symmetry was looked for, except any that an order of spins or orbitals brings, so the crystal may be unstable against one.", "The values with spin–orbit coupling rest on a further run, with no atom moved. All the others leave it out.", "The hull is built from a list of measured and predicted phases of these elements, in the same method. Most of those were relaxed by a learned potential and then loosely by DFT, which in a few left the potential's cell as it was.", "The states at the Fermi level are averaged over about 0.1 eV.", "The formation energy is relative to fcc Ca, grey Sn and rhombohedral Sb.", "Our list of phases has no other structure of this formula, so none was compared."], "structure": {"cell": {"a": 4.576, "c": 5.1}, "sites": [["Ca", "1a", 0, 0, 0], ["Sn", "2e", 0, 0.5, 0.5], ["Sb", "1c", 0.5, 0.5, 0]], "relaxed_in": "r²SCAN+rVV10", "before_relaxation": {"source": "a calculated one from the Alexandria database", "space_group": "P4/mmm", "cell": {"a": 4.655, "c": 5.072}, "sites": [["Ca", "1a", 0, 0, 0], ["Sn", "2e", 0, 0.5, 0.5], ["Sb", "1c", 0.5, 0.5, 0]]}}, "values": {"formation_energy_eV_per_atom": -0.422, "energy_above_hull_meV_per_atom": 123, "cohesive_energy_eV_per_atom": 3.41, "band_gap_eV": 0.0, "states_at_fermi_level_per_eV_per_atom": 0.49, "unenhanced_sommerfeld_coefficient_mJ_per_K2_per_mol_of_atoms": 1.16, "density_g_per_cm3": 6.21, "volume_Å3_per_atom": 26.7, "magnetic_order": "none", "formation_energy_with_spin_orbit_eV_per_atom": -0.421, "band_gap_with_spin_orbit_eV": 0.0, "states_at_fermi_level_with_spin_orbit_per_eV_per_atom": 0.5, "dimensions_of_bonding": 3, "is_polar": false, "nearest_neighbours_Å": {"Ca–Sb": 3.24, "Sn–Sn": 3.24}, "neighbours": {"Ca": "4 Sb at 3.24 Å and 8 Sn at 3.43 Å [cuboctahedron]", "Sn": "4 Sn at 3.24 Å, 4 Ca at 3.43 Å and 4 Sb at 3.43 Å", "Sb": "4 Ca at 3.24 Å and 8 Sn at 3.43 Å [cuboctahedron]"}, "lowest_mixture_of_other_formulas": [{"formula": "CaSb", "space_group": "P-62m", "share_of_atoms": 0.5, "formation_energy_eV_per_atom": -1.09, "structure_is_by_analogy": true}, {"formula": "Sn", "share_of_atoms": 0.5}], "energy_above_that_mixture_meV_per_atom": 123}, "notes_on_the_results": {"notes": ["No moments survive from a start with parallel spins."], "on_the_method": {"known_error": "On compounds with a large volume per atom in our tests, it missed measured formation enthalpies by 0.06 eV per atom and volumes by 1.7% on average. Its competing phases and elements may have used any of our builds. Put on one zero, their energies agreed within 0.13 meV per atom in nine of ten, but about one magnetic run in fifty ended in another state."}}, "run_times": {"relaxation_and_ground_state": ["The learned potential PET-MAD, first guess at the structure, which DFT may not use (4 atoms): 15 s on 4 vCPUs (AMD EPYC).", "r²SCAN+rVV10 single point, 3 runs (4 atoms): from 6 s (288 k-points, light settings) to 9 s (288 k-points, spin-polarised, light settings) on 4 vCPUs (AMD EPYC), summing to 22 s.", "r²SCAN+rVV10 relaxation (4 atoms, 320 k-points, 5 steps): 13 s on 4 vCPUs (AMD EPYC).", "r²SCAN+rVV10 relaxation (4 atoms, 2,016 k-points, 6 steps): 13 s on 16 vCPUs (AMD EPYC).", "r²SCAN+rVV10 single point with band energies (4 atoms, 400 k-points, bands at 193 k-points): 11 s on 4 vCPUs (AMD EPYC).", "r²SCAN+rVV10 single point with density of states (4 atoms, 1,372 k-points): 16 s on 4 vCPUs (AMD EPYC).", "r²SCAN+rVV10+SOC single point with density of states (4 atoms, 1,372 k-points): 19 s on 16 vCPUs (AMD EPYC).", "Together these used 14 vCPU-minutes."]}}